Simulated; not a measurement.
{"formula": "Ta6TeSe2", "space_group": "C2/m", "property": "electric field gradients and quadrupole couplings", "method": {"name": "r²SCAN+rVV10", "program": "dft", "known_error": "In our tests on 74 crystals, 83 quadrupole couplings of various elements lay typically 10% from the measured ones, and within 25% four times in five, though small ones can be far off."}, "notes": ["The gradients are for atoms at rest. Vzz is the tensor's principal value of largest size. A coupling is the size of eQVzz/h, for the isotope's tabulated quadrupole moment Q (Stone, IAEA, INDC(NDS)-0833, 2021). A site's number counts its element's sites in the structure's order.", "Spin–orbit coupling is left out, which can move the gradients at and beside Ta and Te. In our tests it moved some heavy elements' by next to nothing, and Bi's in Bi₂Se₃ by over half."], "caution": "Some of these results are doubtful; see the notes after them.", "values": {"sites": {"Ta1": {"Vzz_1e21_V_per_m2": 2.36, "asymmetry": 0.83, "Vzz_axis": "at 64° to its shortest bond (to Se)", "isotope": "181Ta", "quadrupole_coupling_size_MHz": 181, "highest_NQR_line_MHz": 35.9}, "Ta2": {"Vzz_1e21_V_per_m2": 18.3, "asymmetry": 0.12, "Vzz_axis": "along c (along its bonds to Ta and Te)", "isotope": "181Ta", "quadrupole_coupling_size_MHz": 1405, "highest_NQR_line_MHz": 301}, "Ta3": {"Vzz_1e21_V_per_m2": 16.0, "asymmetry": 0.07, "Vzz_axis": "along c (along its bonds to Se and Ta)", "isotope": "181Ta", "quadrupole_coupling_size_MHz": 1227, "highest_NQR_line_MHz": 263}, "Ta4": {"Vzz_1e21_V_per_m2": -2.05, "asymmetry": 0.87, "Vzz_axis": "towards a neighbouring Se", "isotope": "181Ta", "quadrupole_coupling_size_MHz": 157, "highest_NQR_line_MHz": 31.0}, "Ta5": {"Vzz_1e21_V_per_m2": -4.74, "asymmetry": 0.46, "Vzz_axis": "along b", "isotope": "181Ta", "quadrupole_coupling_size_MHz": 363, "highest_NQR_line_MHz": 76.1}, "Ta6": {"Vzz_1e21_V_per_m2": 15.5, "asymmetry": 0.08, "Vzz_axis": "along c (along its bonds to Se and Ta)", "isotope": "181Ta", "quadrupole_coupling_size_MHz": 1188, "highest_NQR_line_MHz": 254}, "Te": {"Vzz_1e21_V_per_m2": 16.9, "asymmetry": 0.22}, "Se1": {"Vzz_1e21_V_per_m2": 4.51, "asymmetry": 0.02}, "Se2": {"Vzz_1e21_V_per_m2": 3.42, "asymmetry": 0.09}}}, "structure": {"cell": {"a": 14.404, "b": 4.783, "c": 10.486, "beta": 91.14}, "sites": [["Ta", "4i", 0.081, 0, 0.276], ["Ta", "4i", 0.084, 0, 0.576], ["Ta", "4i", 0.2487, 0, 0.428], ["Ta", "4i", 0.2526, 0, 0.7257], ["Ta", "4i", 0.4132, 0, 0.2729], ["Ta", "4i", 0.4176, 0, 0.5705], ["Te", "4i", 0.0884, 0, 0.8747], ["Se", "4i", 0.2445, 0, 0.1593], ["Se", "4i", 0.4197, 0, 0.8376]], "relaxed_in": "r²SCAN+rVV10", "starting_structure": "a calculated one from the Materials Project"}, "ground_state": {"method": "r²SCAN+rVV10", "program": "dft", "energy_above_hull_meV_per_atom": 7, "magnetic_order": "none"}, "notes_on_the_results": {"notes": ["By Löwdin's projections, Ta2's d orbitals hold 4.10 electrons, and dxy + dx²−y² − (dxz + dyz)/2 − dz² is +0.02, with z along the axis of Vzz; Ta3's d orbitals hold 4.12 electrons, and dxy + dx²−y² − (dxz + dyz)/2 − dz² is +0.01, with z along the axis of Vzz; Ta6's d orbitals hold 4.11 electrons, and dxy + dx²−y² − (dxz + dyz)/2 − dz² is +0.02, with z along the axis of Vzz. These counts move charge from anions to cations, so they compare only between sites with like neighbours, and to about 0.03 electron. A positive imbalance makes Vzz more positive, but uneven p orbitals, which aren't counted, often outweigh it.", "At Te, Se1 and Se2, a coarser mesh of k-points may change the gradient by up to a quarter, or by 0.04 × 10²¹ V/m² where it is small.", "Where the asymmetry is near 1, Vzz's sign and axis say little."]}, "run_times": {"this_property": ["r²SCAN+rVV10 single point with electric field gradients, 2 runs (18 atoms): 34 s (288 k-points) and 37 s (588 k-points) on 16 vCPUs.", "r²SCAN+rVV10 single point (18 atoms, 288 k-points): 36 s on 16 vCPUs (AMD EPYC).", "Together these used 29 vCPU-minutes."]}}